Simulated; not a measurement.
{"formula": "NaLi2VSe4", "space_group": "I-42m", "property": "effective masses", "method": {"name": "r²SCAN+rVV10 without spin–orbit coupling or phonons, as the bare bands' conductivity masses, averaged over each edge's carriers at 300 K", "program": "The DFT code and BoltzTraP2 26.3.1", "known_error": "In our tests against HSE06 with spin–orbit coupling, r²SCAN's mean masses were 8% off for the electrons of 12 semiconductors and 13% off for the holes of nine, which were mostly too light."}, "notes": ["A carrier's mass is the harmonic mean over directions.", "The distance to the next band is the least at one k-point, among the states within 0.1 eV of the edge.", "Coordinates of k are in the reciprocal axes of the conventional cell.", "The remaining notes are on the crystal's structure and ground state.", "The gap in r²SCAN+rVV10 is typically 20 to 30% too narrow, by our tests."], "structure": {"cell": {"a": 6.39, "c": 9.657}, "sites": [["Na", "2a", 0, 0, 0], ["Li", "4d", 0, 0.5, 0.25], ["V", "2b", 0, 0, 0.5], ["Se", "8i", 0.2075, 0.2075, 0.3666]], "relaxed_in": "r²SCAN+rVV10", "starting_structure": "a calculated one from the Alexandria database"}, "values": {"electron_mass_mₑ": 1.8, "electron_masses_by_direction_mₑ": {"in the ab plane": 1.7, "along c": 2.0}, "electron_density_of_states_mass_mₑ": 2.3, "effective_density_of_conduction_states_at_300_K_per_cm3": 9e+19, "conduction_bottom_at": "zone-boundary point k = (0, 0, 1)", "distance_to_the_next_conduction_band_eV": 0.0, "hole_mass_mₑ": 1.4, "hole_masses_by_direction_mₑ": {"in the ab plane": 1.1, "along c": 2.5}, "hole_density_of_states_mass_mₑ": 2.1, "effective_density_of_valence_states_at_300_K_per_cm3": 7.9e+19, "valence_top_at": "zone-boundary point k = (0.5, 0.5, 0)", "distance_to_the_next_valence_band_eV": 0.22}, "ground_state": {"method": "r²SCAN+rVV10", "program": "dft", "energy_above_hull_meV_per_atom": 62, "magnetic_order": "none"}, "run_times": {"this_property": ["r²SCAN+rVV10 single point with band energies, 2 runs (8 atoms, 75 k-points): 7 s (bands at 7 k-points) and 17 s (bands at 40 k-points) on 4 vCPUs (Intel Xeon).", "r²SCAN+rVV10 single point with band energies, 4 runs (8 atoms, 75 k-points): from 15 s (bands at 254 k-points) to 30 s (bands at 320 k-points) on 16 vCPUs (Intel Xeon), summing to 89 s.", "BoltzTraP2, band interpolation and Boltzmann transport (8 atoms, 5 bands, 484 irreducible k-points): 20 s on 4 vCPUs (AMD EPYC).", "Together these used 27 vCPU-minutes."]}}